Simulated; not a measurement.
{"formula": "Sn(HF2)F3", "space_group": "C2/c", "property": "spin–orbit splittings at the band edges", "method": {"name": "r²SCAN with spin–orbit coupling", "program": "dft", "known_error": "In our tests on 11 semiconductors with no atom heavier than tellurium, r²SCAN's split-off energies were typically 5% under the measured ones (in Carrier and Wei, arXiv:cond-mat/0403409), while its gaps are usually too narrow, and its spin splittings have had only one test against measurement (Sakano et al., arXiv:1205.3005)."}, "notes": ["The bands, and so the gap, were made self-consistent with spin–orbit coupling, with no atom moved.", "The crystal has an inversion, which with time reversal keeps every level twofold, so no band's spins are split.", "The remaining notes are on the crystal's structure and ground state.", "The gap of a halide in r²SCAN+rVV10 is typically 25 to 35% too narrow, by our tests."], "values": {"r²SCAN_gap_without_the_coupling_eV": 5.06, "r²SCAN_gap_with_the_coupling_eV": 5.06, "valence_top_at": "Γ", "conduction_bottom_at": "Γ", "valence_spin_splitting_meV": 0, "valence_spin_splitting_coefficient_α_eV_Å": 0, "conduction_spin_splitting_meV": 0, "conduction_spin_splitting_coefficient_α_eV_Å": 0}, "structure": {"cell": {"a": 9.324, "b": 5.517, "c": 7.697, "beta": 121.61}, "sites": [["Sn", "4a", 0, 0, 0], ["H", "4e", 0, 0.3424, 0.25], ["F", "4e", 0, 0.868, 0.25], ["F", "8f", 0.0555, 0.3232, 0.4215], ["F", "8f", 0.2311, 0.0762, 0.1676]], "relaxed_in": "r²SCAN+rVV10", "starting_structure": "a calculated one from the Alexandria database"}, "ground_state": {"method": "r²SCAN+rVV10", "program": "dft", "energy_above_hull_meV_per_atom": 46, "magnetic_order": "none"}, "notes_on_the_results": {"notes": ["Without the coupling, neither edge is a threefold level that lies clear of the other bands, so no split-off energy is given."]}, "run_times": {"this_property": ["r²SCAN single point, 2 runs (14 atoms): 8 s (63 k-points) and 20 s (240 k-points) on 4 vCPUs (Intel Xeon).", "r²SCAN single point with band energies (14 atoms, 63 k-points, bands at 113 k-points): 12 s on 16 vCPUs (Intel Xeon).", "r²SCAN single point with band energies (14 atoms, 63 k-points, bands at 5 k-points): 9 s on 4 vCPUs (Intel Xeon).", "r²SCAN+SOC single point with band energies (14 atoms, 63 k-points, with a search for the band edges over many further k-points): 12 s on 16 vCPUs (Intel Xeon).", "Together these used 8.9 vCPU-minutes."]}}